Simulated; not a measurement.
{"formula": "Cs2TeCl6", "space_group": "Fm-3m", "property": "Seebeck coefficient against doping and temperature", "of": {"carriers": "holes"}, "method": {"name": "Boltzmann equation at a constant relaxation time, on HSE06's bands with spin–orbit coupling, as our own script fitted them to its levels and r²SCAN's", "program": "The DFT code and BoltzTraP2 26.3.1", "known_error": "In our only tests with gaps over 1 eV in r²SCAN, on three oxides and TiCoSb, whose gaps reach 2.2 eV, it fell short of all 14 measured coefficients, typically by a third."}, "notes": ["BoltzTraP2 interpolated the bands from 69 k-points that symmetry leaves distinct, and misses further points near the edges by about 1 meV.", "Each mass is that of one parabolic band with as many holes and the same conductivity or Seebeck coefficient.", "While one sign of carrier conducts, the coefficient depends on how the relaxation time changes with energy, and not on its length. The second set of values has scattering in proportion to the density of states, which in doped crystals missed measurements by more, nearly always falling short, and sometimes had the wrong sign.", "The highest power factor is sought among the dopings of 10¹⁷ to 10²¹ per cm³ that give the coefficient the carriers' own sign, and leave the Fermi level within 0.5 eV of the gap.", "Doping only moves the Fermi level in the static crystal's bands, which is crude at 10²¹ per cm³. Phonon drag and polarons are left out, and whether the crystal can be so doped or so heated isn't calculated.", "The remaining notes are on the crystal's structure and ground state.", "The gap of a halide in r²SCAN+rVV10 is typically 25 to 35% too narrow, by our tests.", "With spin–orbit coupling a gap in r²SCAN+rVV10 is usually too narrow, so it needn't be nearer the real one than the gap without."], "values": {"net_doping_per_cm3": [1e+18, 1e+19, 1e+20, 1e+21], "seebeck_coefficient_microvolt_per_K": {"300 K": [719, 520, 321, 117], "600 K": [756, 557, 358, 154], "900 K": [772, 574, 374, 169]}, "seebeck_coefficient_with_scattering_by_density_of_states_microvolt_per_K": {"300 K": [732, 534, 336, 134], "600 K": [780, 582, 383, 182], "900 K": [810, 611, 412, 212]}, "conductivity_over_relaxation_time_1e18_per_ohm_m_s": {"300 K": [0.013, 0.13, 1.3, 12], "600 K": [0.012, 0.12, 1.2, 11], "900 K": [0.011, 0.11, 1.1, 10]}, "fermi_level_below_the_valence_band_top_eV": {"300 K": [-0.17, -0.11, -0.05, 0.04], "600 K": [-0.37, -0.25, -0.13, 0.02], "900 K": [-0.58, -0.4, -0.22, -0.01]}, "conductivity_mass_in_electron_masses": {"300 K": [2.2, 2.2, 2.2, 2.3], "600 K": [2.4, 2.4, 2.4, 2.5], "900 K": [2.6, 2.6, 2.6, 2.8]}, "seebeck_mass_in_electron_masses": {"300 K": [5.7, 5.7, 5.6, 4.4], "600 K": [3.8, 3.8, 3.7, 3.2], "900 K": [2.9, 2.9, 2.8, 2.4]}, "highest_power_factor_over_relaxation_time_1e10_W_per_m_K2_s": {"300 K": 20, "600 K": 28, "900 K": 30}, "doping_at_that_power_factor_per_cm3": {"300 K": 5e+20, "600 K": 7e+20, "900 K": 8e+20}, "seebeck_coefficient_at_that_power_factor_microvolt_per_K": {"300 K": 183, "600 K": 189, "900 K": 194}, "gap_of_these_bands_eV": 3.16}, "structure": {"cell": {"a": 10.37}, "sites": [["Cs", "8c", 0.25, 0.25, 0.25], ["Te", "4a", 0, 0, 0], ["Cl", "24e", 0.2462, 0, 0]], "relaxed_in": "r²SCAN+rVV10", "starting_structure": "a measured one from the Crystallography Open Database"}, "ground_state": {"method": "r²SCAN+rVV10", "program": "dft", "energy_above_hull_meV_per_atom": 0, "magnetic_order": "none"}, "notes_on_the_results": {"notes": ["The bands are r²SCAN's, corrected by a fit to HSE06's own levels at 51 k-points. Near the edges the fit misses a point that is left out of it by about 1 meV, on average.", "The bands have a gap of 3.16 eV, against a gap of 2.67 eV in r²SCAN with spin–orbit coupling.", "Within 0.3 eV of their top, the valence bands have maxima at W (one valley). Valleys with a barrier of under 15 meV between them count as one."]}, "run_times": {"this_property": ["r²SCAN single point, 2 runs (9 atoms): 7 s (5×5×5 k-mesh) and 8 s (4×4×4 k-mesh) on 4 vCPUs (AMD EPYC).", "r²SCAN single point with band energies, 2 runs (9 atoms, 4×4×4 k-mesh): 6 s (bands at 22 k-points) and 8 s (bands at 13 k-points) on 4 vCPUs (AMD EPYC).", "r²SCAN+SOC single point with band energies, 3 runs (9 atoms, 4×4×4 k-mesh): from 11 s (bands at 10 k-points) to 22 s (bands at 71 k-points) on 16 vCPUs (AMD EPYC), summing to 45 s.", "r²SCAN+SOC single point with band energies (9 atoms, 4×4×4 k-mesh, bands at 3 k-points): 14 s on 4 vCPUs (AMD EPYC).", "Gaussian-process model of a hybrid's correction to the bands, 3 runs: 1 to 2 s each on 4 vCPUs (AMD EPYC), summing to 5 s.", "HSE06+SOC single point with band energies, 2 runs (9 atoms, 16 k-points, light settings): 70 s (bands at 20 k-points) and 97 s (bands at 28 k-points) on 16 vCPUs (AMD EPYC).", "BoltzTraP2, band interpolation and Boltzmann transport (9 atoms, 4 bands, 69 irreducible k-points): 4 s on 4 vCPUs (AMD EPYC).", "BoltzTraP2, band interpolation and search for valleys (9 atoms, 4 bands, 69 irreducible k-points): 2 s on 4 vCPUs (AMD EPYC).", "Together these used 60 vCPU-minutes."]}}